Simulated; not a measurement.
{"formula": "SrCeInCl6", "space_group": "P-31c", "property": "Bader charges", "method": {"name": "r²SCAN+U (U = 1 eV on Ce), with Bader's analysis of the density", "program": "our DFT code", "known_error": "In our tests on over 100 crystals, our DFT code's and VASP's mean charges of an element differed by 0.01 e in the median, and by about 0.3 e at most, in perchlorates, where our DFT code's match a calculation with all the electrons."}, "notes": ["A Bader charge is not an oxidation state: in a salt it's usually smaller, and in an alloy it also counts how the atoms share the space.", "Our own script averages the atoms' charges, and gives any maximum of the density on a bond between two like atoms of a non-metal or metalloid to those atoms.", "The remaining notes are on the crystal's structure and ground state.", "In our tests on UO₂, CeO₂ and CeF₃, the gap in r²SCAN+U was about 1 to 3 eV too narrow (against the measured gaps in Chen and Kaltsoyannis, J. Phys. Chem. C 126, 11426, 2022; Lukens et al., Chemical Science, 2023; and Itoh et al., Journal of Luminescence, 2009).", "r²SCAN+U can choose the wrong magnetic order, or give one to a crystal that really has none."], "caution": "The crystal's structure or ground state is in some doubt; see the notes after the results.", "structure": {"cell": {"a": 7.497, "c": 12.889}, "sites": [["Sr", "2c", "1/3", "2/3", 0.25], ["Ce", "2d", "2/3", "1/3", 0.25], ["In", "2b", 0, 0, 0], ["Cl", "12i", 0.0125, 0.3703, 0.6316]], "relaxed_in": "r²SCAN+U (U = 1 eV on Ce)", "starting_structure": "a calculated one from the Alexandria database"}, "values": {"mean_charges_e": {"Sr": 1.64, "Ce": 2.1, "In": 0.85, "Cl": -0.76}, "mean_basin_volumes_Å3": {"Sr": 19.2, "Ce": 20.3, "In": 33.6, "Cl": 38.0}}, "ground_state": {"method": "r²SCAN+U", "program": "our DFT code", "energy_above_hull_meV_per_atom": 61, "magnetic_order": "ferromagnetic", "kind_of_order_is_decided_in_this_method": false}, "notes_on_the_results": {"notes": ["The basins leave out 4% of the cell, where the density is under 0.001 electrons per bohr³.", "The remaining notes are on the crystal's structure and ground state.", "The magnetic order is undecided, since the lowest states are too close to rank with confidence. The spins lie 7.5 Å or more apart and hardly couple, so they would be paramagnetic at all but the lowest temperatures."]}, "run_times": {"this_property": ["Our DFT code, r²SCAN+U single point with Bader charges (18 atoms, 75 k-points, spin-polarised): 34 s on 16 vCPUs (Intel Xeon)."]}}